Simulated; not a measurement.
{"formula": "AgInO2", "space_group": "P6_3/mmc", "property": "Raman spectrum", "method": {"name": "harmonic modes at Γ, from force constants, Born charges and Raman tensors by perturbation theory in r²SCAN, with Placzek's formula for a powder's areas at 532 nm and 300 K, off resonance", "program": "The DFT code, with our own scripts for the modes, their symmetries and their areas", "known_error": "In our tests on 40 insulators, half of 110 measured Raman lines were met within 1.4%, and nine in ten within 7%; the line of largest area was the one that is measured strongest in 8 of 10 crystals (whose spectra we took from memory), and no efficiency was set against a measured one."}, "notes": ["Strongest means of largest area. Widths aren't calculated, and a narrow line may stand taller.", "Only a few kinds of bond are examined in naming a mode's motion, so it may also stretch others.", "The remaining notes are on the crystal's structure and ground state.", "r²SCAN puts Cu's and Ag's filled d levels too high, so such a compound's gap is typically 0.8 to 1.5 eV too narrow, and can close."], "caution": "Some of these results are doubtful; see the notes after them.", "structure": {"cell": {"a": 3.284, "c": 12.636}, "sites": [["Ag", "2c", "1/3", "2/3", 0.25], ["In", "2a", 0, 0, 0], ["O", "4f", "1/3", "2/3", 0.0851]], "relaxed_in": "r²SCAN", "starting_structure": "a calculated one from the Open Quantum Materials Database"}, "values": {"lines_allowed_by_symmetry": 4, "strongest_line_cm-1": 612, "strongest_line_percent_of_area": 78, "strongest_line_efficiency_1e-9_per_cm_per_sr": 45, "total_efficiency_1e-9_per_cm_per_sr": 58, "lines": [{"frequency_cm-1": 61, "symmetry": "E2g", "area_percent_of_strongest": 4, "kinetic_energy_and_motion": "Ag 100%"}, {"frequency_cm-1": 341, "symmetry": "E1g", "area_percent_of_strongest": 21, "kinetic_energy_and_motion": "O 100%; stretches In–O"}, {"frequency_cm-1": 356, "symmetry": "E2g", "area_percent_of_strongest": 3, "kinetic_energy_and_motion": "O 100%; stretches In–O"}, {"frequency_cm-1": 612, "symmetry": "A1g", "area_percent_of_strongest": 100, "kinetic_energy_and_motion": "O 100%; stretches Ag–O and In–O"}], "optical_modes_by_where_symmetry_allows_them": {"Raman": "A1g + E1g + 2E2g", "infrared": "2A2u + 2E1u", "neither Raman nor infrared": "2B1g + 2B2u + 2E2u"}, "mean_electronic_permittivity": 5.08}, "ground_state": {"method": "r²SCAN", "program": "dft", "energy_above_hull_meV_per_atom": 0, "magnetic_order": "none"}, "notes_on_the_results": {"notes": ["In the vibration at 612 cm⁻¹, with the largest move of an atom taken as 0.1 Å, the first-order changes of length include +0.10 Å for Ag–O (2.08 Å long) and −0.05 Å for In–O (2.18 Å long).", "With a least direct gap of only 1.50 eV in r²SCAN, the Raman strengths are rough, and in our test a gap of 1.2 eV gave ZnO the wrong strongest line. They grow fast as a gap narrows, so any error in the gap shows in them, and a laser of 2.33 eV that is near the real gap, or above it, gives other strengths, by resonance.", "A separate calculation of its harmonic spectrum, by frozen waves, found no imaginary mode at its own wavevectors."]}, "run_times": {"this_property": ["r²SCAN DFPT Γ-point phonons, permittivity and Born charges with their ground state (8 atoms, 192 k-points, further k-points of its own for the field's response): 34 s on 16 vCPUs (Intel Xeon).", "r²SCAN DFPT Raman tensors and χ⁽²⁾ with their ground state (8 atoms, 98 k-points, 363-point k-mesh for the density and further k-points of its own for the field's response): 89 s on 16 vCPUs (Intel Xeon).", "Together these used 33 vCPU-minutes."]}}